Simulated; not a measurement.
{"title": "BH₃(g) + H* → BH₂* + H₂(g), at a surface Si atom on H-covered Si(001)-2×1, strained by +1.5% in its plane", "sort": "exchange with a surface group", "process": "epitaxy on Si from the vapour, or its doping, pretreatment or contamination", "equation": "BH₃(g) + H* → BH₂* + H₂(g)", "surface": "H-covered Si(001)-2×1, strained by +1.5% in its plane: rows of dimers, eight to a cell. Each dangling bond bears H. The site is a surface Si atom. In the equation, * marks a group on the surface.", "molecules": ["borane"], "series": [{"series": "exchange with a surface group, as the strain changes (reaction: BH₃(g) + H* → BH₂* + H₂(g); crystal: Si; face: (001)-2×1; cover of the other sites: H; at a surface Si atom)", "what_changes": "the strain", "here": "strained by +1.5% in its plane"}, {"series": "exchange with a surface group, as the reaction changes (crystal: Si; face: (001)-2×1; cover of the other sites: H; strain: strained by +1.5% in its plane; at a surface Si atom)", "what_changes": "the reaction", "here": "BH₃(g) + H* → BH₂* + H₂(g)"}], "method": {"slab": "The slab has 7 atomic layers, and was built, before its strain, at the bulk's r²SCAN+rVV10 lattice constants. Its lowest two layers are held, as is the underside's ending of H. The top's reconstruction and cover were chosen, and weren't tested against others. For this record DFT relaxed all but the 64 held atoms of the slab's 160 (Si₁₁₂H₄₈), in a periodic cell of 15.61 by 15.61 Å at 90° (2.44 nm²) that is 25 Å high.", "dft": "Plane-wave PAW DFT in our DFT code, with a cutoff of 510 eV (around which the plane waves fade out), the single k-point (0.25, 0.25), Gaussian smearing of 0.02 eV and a dipole correction. Each gas is one molecule in a box, at the same cutoff. Structures were converged on r²SCAN+rVV10's own forces, to 0.03 eV/Å unless a doubt says otherwise, by our optimiser, in which a learned potential only chooses the next point. Each energy is then a single point with a search for lower electronic states, magnetic ones included. The values in HSE06-D3(BJ), rev-vdW-DF2, RPBE and ωB97M-V are such single points on r²SCAN+rVV10's structures, and not those methods' own minima or saddles. RPBE has no dispersion term, so can put a state that dispersion binds, as it does a large adsorbed molecule, far too high.", "search": "Paths were searched with the potential PET-MAD (PET-MAD-S 1.6, learned from r²SCAN without spin), with D3(BJ) added. From 1 choice of reacting atoms it relaxed 106 poses with the bonds half made, tried to climb from 12 of them to saddles, and drove the bonds from 26 other starts, and found 1 path. One of the lowest paths was then tried in DFT. A lower path, or another reaction altogether, may exist. Any barrier between the gas and the path's start wasn't searched for in DFT.", "clusters": "A value “on a cluster” is the slab's in ωB97M-V, plus the named method's less ωB97M-V's on H19BSi9, which is cut from each structure around the reacting atoms, with H on its 12 cut bonds. A gas is its own cluster. Those runs are our DFT code's, all-electron and scalar-relativistic, with the functionals in x2c-TZVPPall with added diffuse functions, and with no counterpoise correction. CCSD(T) is on restricted Hartree–Fock orbitals, with a frozen core and frozen natural orbitals, in x2c-TZVPPall, and MP2 adds the step to x2c-QZVPPall with diffuse functions, without extrapolating. Whatever the cluster leaves out, such as most of a molecule's binding by dispersion, stays the hybrid's.", "zero_point_terms": "They are harmonic, from the vibrations of 10 atoms at and around the reacting bonds, with all the others held. Each is for r²SCAN+rVV10's own states, and needn't suit a method whose value is between others."}, "known_errors": ["This sort of step hasn't been checked against measurements. Where 17 of our saddles' energies from the gas were set against experiments, mostly for small molecules on silicon and metals, r²SCAN+rVV10 was off by 0.38 eV on average (70% of their mean size), and too low in 16. On the same structures the error was 0.30 eV (55%) in rev-vdW-DF2, 0.28 eV (51%) in RPBE.", "In 94 random steps of this kind, a second search with two to four times the tries found a path more than 0.1 eV lower, or one with no barrier, in 6, where barriers averaged 1.0 eV. Six slower ones hadn't ended, and neither search can find a mechanism that wasn't among its routes.", "On our structures, mostly of non-metals, VASP's single points repeated 133 of r²SCAN+rVV10's barriers to 0.008 eV on average (1% of their mean size), and 159 reaction energies to 0.012 eV (1%). A finer k-mesh moved such values by under 0.01 eV on average (under 1%), and by 0.17 eV at most.", "Energies are electronic ones, extrapolated to no smearing, with no zero-point, thermal or entropy terms and no spin–orbit coupling. They hold for this slab and coverage, and the slab's size wasn't varied for this case."], "doubts": ["Some of these results are doubtful; see the notes after them."], "reacting_bonds": {"site_and_mechanism": "the two bonds swap partners", "bonds_to_form": ["B161–Si11", "H162–H159"], "bonds_to_break": ["B161–H162", "Si11–H159"]}, "outcome": "No saddle was found. The path rose to a shallow minimum 0.45 eV above its start. So as far as it was followed, the step needs only the rise to the products apart. The rest of the way to the gas wasn't calculated.", "values": [{"quantity": "rise with no saddle", "definition": "The energy of the products apart less that of the adsorbed complex. r²SCAN+rVV10 found no saddle on the way. The other methods didn't test for one.", "eV": {"r²SCAN+rVV10": 0.77, "CCSD(T) on a cluster": 0.7, "HSE06-D3(BJ)": 0.83, "rev-vdW-DF2": 0.68, "RPBE": 0.6, "ωB97M-V": 0.78}, "agreement": "The slab's 4 methods with dispersion span 0.15 eV, or 19% of r²SCAN+rVV10's value.", "zero_point_term_to_add_eV": {"r²SCAN+rVV10": -0.21}}, {"quantity": "largest rise", "definition": "Each method's own largest rise from one state to a later one, between the reactants and the products, among the states that it calculated. In r²SCAN+rVV10 it's from the adsorbed complex to the products apart.", "eV": {"r²SCAN+rVV10": 0.77, "CCSD(T) on a cluster": 0.7, "HSE06-D3(BJ)": 0.83, "rev-vdW-DF2": 0.68, "RPBE": 0.64, "ωB97M-V": 0.78}, "agreement": "The slab's 4 methods with dispersion span 0.15 eV, or 19% of r²SCAN+rVV10's value.", "zero_point_term_to_add_eV": {"r²SCAN+rVV10": -0.21}}, {"quantity": "adsorption energy", "definition": "The energy of the adsorbed complex less that of the reactants apart. It's negative where the gas binds. In that state Si11–B161 formed already, though none of the step's bonds has parted. Only places near the reacting sites were searched.", "eV": {"r²SCAN+rVV10": -0.87, "CCSD(T) on a cluster": -0.62, "HSE06-D3(BJ)": -0.93, "rev-vdW-DF2": -0.83, "RPBE": -0.49, "ωB97M-V": -0.7}, "agreement": "The slab's 4 methods with dispersion agree on the sign, and span 0.23 eV, or 26% of r²SCAN+rVV10's value. RPBE, without dispersion, has the same sign as r²SCAN+rVV10.", "zero_point_term_to_add_eV": {"r²SCAN+rVV10": 0.12}}, {"quantity": "reaction energy", "definition": "The energy of the products apart less that of the reactants apart. It's negative where the step releases energy. The surface after was relaxed from this path's end, and may not be in its lowest form.", "eV": {"r²SCAN+rVV10": -0.09, "CCSD(T) on a cluster": 0.08, "HSE06-D3(BJ)": -0.1, "rev-vdW-DF2": -0.15, "RPBE": 0.11, "ωB97M-V": 0.08}, "agreement": "The slab's 4 methods with dispersion disagree on the sign, and span 0.23 eV. RPBE, without dispersion, has the opposite sign to r²SCAN+rVV10. CCSD(T) on a cluster has the opposite sign to r²SCAN+rVV10.", "zero_point_term_to_add_eV": {"r²SCAN+rVV10": -0.08}}, {"quantity": "reaction energy before anything leaves", "definition": "The energy of the path's end less that of the reactants apart.", "eV": {"r²SCAN+rVV10": -0.1, "CCSD(T) on a cluster": 0.02, "HSE06-D3(BJ)": -0.11, "rev-vdW-DF2": -0.14, "RPBE": 0.15, "ωB97M-V": 0.03}, "agreement": "The slab's 4 methods with dispersion lie on both sides of zero, and span 0.17 eV. RPBE, without dispersion, has the opposite sign to r²SCAN+rVV10.", "zero_point_term_to_add_eV": {"r²SCAN+rVV10": -0.04}}, {"quantity": "desorption energy of what leaves", "definition": "The energy of the products apart less that of the path's end. It includes the surface's relaxation afterwards, and no barrier to it was searched for.", "eV": {"r²SCAN+rVV10": 0.0, "CCSD(T) on a cluster": 0.06, "HSE06-D3(BJ)": 0.01, "rev-vdW-DF2": -0.01, "RPBE": -0.04, "ωB97M-V": 0.05}, "agreement": "The slab's 4 methods with dispersion lie on both sides of zero, and span 0.06 eV.", "zero_point_term_to_add_eV": {"r²SCAN+rVV10": -0.05}}], "states": {"about": "All of these are r²SCAN+rVV10's, unless a key names another method. An atom's number is its place in the cell, and a bonded neighbour is any atom within about 1.3 times the sum of the covalent radii, which at a saddle can be a mere contact. Energies count from the surface before the step, with any arriving gas far away. Stiff vibrations are the harmonic ones above 1300 cm⁻¹, of the atoms around the reacting bonds alone. Bader's charges are left out where their basins were doubtful, and on a slab with covalent bonds between like atoms, where their signs can mislead. Löwdin's are on another scale, and are too positive by the electrons that their orbitals miss, as their mean shows. A slab's gap and edges are those of the whole thin slab at its k-points, surface states and underside included, so they aren't the material's own. Those points omit Γ, so they can overstate even the slab's gap, and serve only to compare states. Where a molecule has no bound empty level, its LUMO is a state of its box. The dipole is the whole cell's, and is positive where its positive end is on top.", "in_order": [{"state": "the surface before the step", "is": "a minimum", "lengths_Å": {"Si11–H159": 1.49}, "stiff_vibrations_per_cm": [2152, 2158], "bonded_neighbours_Å": {"Si11": "H159 1.49, Si23 2.37, Si27 2.37, Si12 2.42", "H159": "Si11 1.49"}, "loewdin_charges_e": {"Si11": 0.15, "H159": -0.04, "mean of all atoms": 0.04}, "gap_eV": {"r²SCAN+rVV10": 1.82, "HSE06-D3(BJ)": 2.27}, "band_edges_from_the_vacuum_eV": {"r²SCAN+rVV10": {"highest_filled": -5.42, "lowest_empty": -3.6}, "HSE06-D3(BJ)": {"highest_filled": -5.66, "lowest_empty": -3.39}}, "dipole_e_Å": 0.18}, {"state": "the arriving gas", "is": "a molecule of BH₃", "lengths_Å": {"B161–H162": 1.19}, "stiff_vibrations_per_cm": [2560, 2691, 2692], "bonded_neighbours_Å": {"B161": "H163 1.19, H164 1.19, H162 1.19", "H162": "B161 1.19"}, "loewdin_charges_e": {"B161": 0.02, "H162": 0.06, "mean of all atoms": 0.05}, "homo_lumo_gap_eV": {"r²SCAN+rVV10": 6.27, "HSE06-D3(BJ)": 7.17}}, {"state": "the adsorbed complex", "is": "a minimum off the path, the lowest that was found with the gas whole, which may lie at another site", "energy_eV": -0.87, "lengths_Å": {"B161–H162": 1.2, "B161–H159": 1.31, "B161–Si11": 2.25}, "stiff_vibrations_per_cm": [1571, 1917, 2148, 2416, 2533, 2614], "bonded_neighbours_Å": {"Si11": "H159 1.64, B161 2.25, Si27 2.36, Si23 2.36, Si12 2.45", "H159": "B161 1.31, Si11 1.64", "B161": "H162 1.20, H164 1.20, H163 1.22, H159 1.31, Si11 2.25", "H162": "B161 1.20"}, "loewdin_charges_e": {"Si11": 0.39, "H159": 0.11, "B161": -0.49, "H162": 0.07, "mean of all atoms": 0.04}, "gap_eV": {"r²SCAN+rVV10": 1.8, "HSE06-D3(BJ)": 2.25}, "dipole_e_Å": 0.0, "other_bonds_since_the_reactants": "H159–B161 formed"}, {"state": "the path's start", "is": "a minimum", "energy_eV": -0.55, "lengths_Å": {"B161–Si11": 2.05, "H162–H159": 0.93, "B161–H162": 1.31, "Si11–H159": 2.21}, "other_bonds_since_the_reactants": "H159–B161 formed"}, {"state": "the path's end", "is": "a minimum", "energy_eV": -0.1, "lengths_Å": {"B161–Si11": 1.96, "H162–H159": 0.75, "B161–H162": 2.52, "Si11–H159": 3.33}, "stiff_vibrations_per_cm": [2155, 2558, 2655, 4360], "bonded_neighbours_Å": {"Si11": "B161 1.96, Si27 2.36, Si12 2.41, Si23 2.42", "H159": "H162 0.75", "B161": "H164 1.19, H163 1.20, Si11 1.96", "H162": "H159 0.75"}, "loewdin_charges_e": {"Si11": 0.18, "H159": 0.04, "B161": -0.26, "H162": 0.06, "mean of all atoms": 0.04}, "gap_eV": {"r²SCAN+rVV10": 1.8, "HSE06-D3(BJ)": 2.26}, "dipole_e_Å": 0.18}, {"state": "the surface after the step", "is": "a minimum", "lengths_Å": {"B161–Si11": 1.92}, "stiff_vibrations_per_cm": [2158, 2538, 2654], "bonded_neighbours_Å": {"Si11": "B161 1.92, Si27 2.35, Si12 2.40, Si23 2.53", "B161": "H164 1.19, H163 1.20, Si11 1.92, Si23 2.41"}, "loewdin_charges_e": {"Si11": 0.27, "B161": -0.44, "mean of all atoms": 0.04}, "gap_eV": {"r²SCAN+rVV10": 1.75, "HSE06-D3(BJ)": 2.21}, "band_edges_from_the_vacuum_eV": {"r²SCAN+rVV10": {"highest_filled": -5.47, "lowest_empty": -3.72}, "HSE06-D3(BJ)": {"highest_filled": -5.72, "lowest_empty": -3.51}}, "dipole_e_Å": 0.08, "other_bonds_since_the_reactants": "Si23–B161 formed"}, {"state": "the leaving gas", "is": "a molecule of H₂", "lengths_Å": {"H162–H159": 0.74}, "stiff_vibrations_per_cm": [4430], "bonded_neighbours_Å": {"H159": "H162 0.74", "H162": "H159 0.74"}, "loewdin_charges_e": {"H159": 0.04, "H162": 0.04, "mean of all atoms": 0.04}, "homo_lumo_gap_eV": {"r²SCAN+rVV10": 10.91, "HSE06-D3(BJ)": 11.49}}]}, "structures": {"about": "Positions in Å of the reacting groups and the atoms that hold them, with the vacuum along +z. The slab is periodic in its plane, so two bonded atoms may be printed a cell apart. The minima and saddles are r²SCAN+rVV10's.", "the path's start": "Si11 8.53 7.80 14.90; Si12 10.95 7.80 14.87; Si23 7.93 5.85 13.68; Si27 7.92 9.74 13.67; H159 8.31 8.75 16.89; B161 7.72 7.60 16.78; H162 7.90 8.52 17.69; H163 6.53 7.69 16.69; H164 8.28 6.71 17.34", "the path's end": "Si11 8.57 7.85 14.89; Si12 10.97 7.80 14.88; Si23 7.92 5.85 13.69; Si27 7.92 9.76 13.66; H159 7.63 9.12 17.83; B161 7.52 7.10 16.36; H162 7.36 8.65 18.34; H163 6.33 7.22 16.32; H164 8.01 6.36 17.16"}, "notes_on_the_results": {"doubts": ["The path's start is a minimum at -0.55 eV in r²SCAN+rVV10, in which Si11–H159 parted already. No saddle was located for that, and the path covers only the way on from there."]}, "run_times": ["relaxations with the learned potential PET-MAD and D3(BJ) (160 atoms): 24 s on 8 vCPUs (Intel Xeon).", "search for the step's paths with the learned potential PET-MAD and D3(BJ) (164 atoms): 4,922 s on 16 vCPUs (AMD EPYC).", "r²SCAN+rVV10 relaxation in our DFT code, with the learned potential PET-MAD choosing the steps, 4 runs (160 to 164 atoms): 88 to 396 s each on 16 vCPUs (AMD EPYC, Intel Xeon).", "r²SCAN+rVV10 single point in our DFT code, with a search for lower electronic states, 6 runs (160 to 164 atoms): 89 to 415 s each on 16 vCPUs (AMD EPYC, AMD EPYC 9R45, Intel Xeon, Intel Xeon 6975P-C).", "r²SCAN+rVV10 relaxation of a molecule in our DFT code, with the learned potential PET-MAD choosing the steps, 2 runs (2 to 4 atoms): 18 to 69 s each on 8 vCPUs (AMD EPYC, Intel Xeon).", "r²SCAN+rVV10 single point of a molecule in our DFT code, with a search for lower electronic states, 2 runs (2 to 4 atoms): 20 to 80 s each on 8 vCPUs (AMD EPYC, Intel Xeon).", "r²SCAN+rVV10 search for saddles and their ends in our DFT code, with the learned potential PET-MAD choosing the steps (164 atoms): 4,008 s on 16 vCPUs (Intel Xeon).", "rev-vdW-DF2 single point of a molecule in our DFT code, with a search for lower electronic states, 2 runs (2 to 4 atoms): 9 to 13 s each on 8 vCPUs (AMD EPYC, Intel Xeon).", "RPBE single point of a molecule in our DFT code, with a search for lower electronic states, 2 runs (2 to 4 atoms): 6 to 7 s each on 8 vCPUs (AMD EPYC, Intel Xeon).", "HSE06-D3(BJ) single point of a molecule in our DFT code, with a search for lower electronic states, 2 runs (2 to 4 atoms): 11 to 12 s each on 8 vCPUs (AMD EPYC, Intel Xeon).", "ωB97M-V single point of a molecule in our DFT code, with a search for lower electronic states, 2 runs (2 to 4 atoms): 25 to 36 s each on 8 vCPUs (AMD EPYC, Intel Xeon).", "rev-vdW-DF2 single point in our DFT code, with a search for lower electronic states (160 atoms): 98 s on 16 vCPUs (AMD EPYC).", "RPBE single point in our DFT code, with a search for lower electronic states (160 atoms): 108 s on 16 vCPUs (Intel Xeon).", "HSE06-D3(BJ) single point in our DFT code, with a search for lower electronic states (160 atoms): 1,959 s on 16 vCPUs (Intel Xeon).", "a run of our DFT code that needed more memory, 2 runs (160 to 162 atoms): 1,144 to 2,260 s each on 16 vCPUs (AMD EPYC, Intel Xeon Platinum 8488C).", "ωB97M-V single point in our DFT code, with a search for lower electronic states (160 atoms): 61 s on one H100.", "rev-vdW-DF2 single points on 3 structures in our DFT code, with a search for lower electronic states (164 atoms): 198 s on 16 vCPUs (AMD EPYC).", "RPBE single points on 3 structures in our DFT code, with a search for lower electronic states (164 atoms): 247 s on 16 vCPUs (Intel Xeon 6975P-C).", "HSE06-D3(BJ) single points on 3 structures in our DFT code, with a search for lower electronic states (164 atoms): 4,075 s on 16 vCPUs (Intel Xeon 6975P-C).", "ωB97M-V single points on 3 structures in our DFT code, with a search for lower electronic states (164 atoms): 10,379 s on 32 vCPUs (Intel Xeon).", "r²SCAN+rVV10 force constants by finite differences in our DFT code, 4 runs (160 to 164 atoms): 737 to 1,667 s each on 16 vCPUs (AMD EPYC 9R45, Intel Xeon, Intel Xeon 6975P-C).", "r²SCAN+rVV10 force constants by finite differences in our DFT code, 2 runs (2 to 4 atoms): 30 to 39 s each on 8 vCPUs (AMD EPYC, Intel Xeon).", "single points of a molecule or a capped cluster in HSE06-D3(BJ), ωB97M-V, r²SCAN+rVV10, in a triple-zeta basis, in our DFT code, 6 runs (2 to 29 atoms): 3 to 71 s each on 8 vCPUs (AMD EPYC, AMD EPYC 9755).", "CCSD(T) of a molecule or a capped cluster in a triple-zeta basis, with MP2 in a quadruple-zeta one, in our DFT code, 4 runs (25 to 29 atoms): 120 to 374 s each on 32 vCPUs (AMD EPYC 9755).", "CCSD(T) of a molecule or a capped cluster in a triple-zeta basis, with MP2 in a quadruple-zeta one, in our DFT code, 2 runs (2 to 4 atoms): 4 s each on 8 vCPUs (AMD EPYC, AMD EPYC 9755)."]}